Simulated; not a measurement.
{"formula": "LuAgTe2", "space_group": "P-42_1m", "property": "electric field gradients and quadrupole couplings", "method": {"name": "r²SCAN+rVV10", "program": "dft", "known_error": "In our tests on 74 crystals, 83 quadrupole couplings of various elements lay typically 10% from the measured ones, and within 25% four times in five, though small ones can be far off."}, "notes": ["The gradients are for atoms at rest. Vzz is the tensor's principal value of largest size. A coupling is the size of eQVzz/h, for the isotope's tabulated quadrupole moment Q (Stone, IAEA, INDC(NDS)-0833, 2021).", "Spin–orbit coupling is left out, which can move the gradients at and beside Lu and Te. In our tests it moved some heavy elements' by next to nothing, and Bi's in Bi₂Se₃ by over half.", "The remaining notes are on the crystal's structure and ground state.", "r²SCAN+rVV10 puts Cu's and Ag's filled d levels too high, so such a compound's gap is typically 0.6 to 1.1 eV too narrow, and can close."], "caution": "Some of these results are doubtful; see the notes after them.", "values": {"sites": {"Ag": {"Vzz_1e21_V_per_m2": 4.51, "asymmetry": 0.0}, "Lu": {"Vzz_1e21_V_per_m2": 1.24, "asymmetry": 0.41, "Vzz_axis": "at right angles to c", "isotope": "175Lu", "quadrupole_coupling_size_MHz": 105, "highest_NQR_line_MHz": 22.1}, "Te": {"Vzz_1e21_V_per_m2": -9.75, "asymmetry": 0.99}}}, "structure": {"cell": {"a": 7.024, "c": 4.55}, "sites": [["Ag", "2a", 0, 0, 0], ["Lu", "2c", 0, 0.5, 0.1986], ["Te", "4e", 0.202, 0.702, 0.7099]], "relaxed_in": "r²SCAN+rVV10", "starting_structure": "a calculated one from the Alexandria database"}, "ground_state": {"method": "r²SCAN+rVV10", "program": "dft", "energy_above_hull_meV_per_atom": 5, "magnetic_order": "none"}, "notes_on_the_results": {"notes": ["Where the asymmetry is near 1, Vzz's sign and axis say little."]}, "run_times": {"this_property": ["r²SCAN+rVV10 single point with electric field gradients (8 atoms, 160 k-points): 34 s on 4 vCPUs (Intel Xeon)."]}}